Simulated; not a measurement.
{"material": "amorphous Al₆₇Li₂₀Ti₁₃ oxide", "nominal_atomic_percent": {"Al": 28.33, "Li": 8.46, "O": 57.72, "Ti": 5.5}, "how_its_cells_were_made": "The learned potential PET-MAD-S 1.6 cooled 6 melts of about 100 atoms (starting temperature 3300 to 3700 K) at 91 to 100 K/ps, with its pressure corrected to DFT's, to 45% of their starting temperature, and then to 300 K in a few ps. VASP, in r²SCAN+rVV10 without spin, then relaxed each glass's atoms and volume at 0 K. Springs kept the hot anions from pairing. So fast a quench leaves more disorder than a real glass has, and the composition may really crystallise or unmix.", "cell": "Number 2 of 6. One cell's values scatter about the glass's.", "atoms_in_the_cell": {"Al": 29, "Li": 9, "O": 58, "Ti": 5}, "structure": {"method": "A learned potential's quench, last relaxed in r²SCAN+rVV10 by our DFT code.", "cubic_cell_side_angstrom": 10.369, "positions_angstrom": {"Al": [[0.67, 8.13, 5.83], [6.01, 7.99, 5.77], [6.12, 9.43, 8.03], [1.41, 2.58, 6.88], [8.49, 5.0, 2.79], [8.47, 2.58, 0.48], [9.5, 2.67, 4.75], [6.22, 3.34, 1.55], [4.12, 3.06, 5.69], [3.44, 3.9, 3.16], [7.79, 6.52, 7.12], [6.49, 1.9, 5.28], [2.12, 9.57, 1.81], [6.77, 4.63, 9.37], [4.9, 8.84, 0.72], [1.92, 6.27, 9.23], [3.08, 6.73, 1.67], [5.76, 1.84, 9.17], [3.43, 8.38, 4.34], [5.64, 6.26, 1.78], [3.77, 4.21, 8.55], [9.73, 4.13, 8.49], [3.26, 2.6, 0.66], [0.36, 1.54, 9.76], [2.75, 0.27, 9.59], [4.27, 0.97, 3.18], [0.18, 8.87, 8.64], [9.29, 9.72, 0.78], [9.91, 5.26, 5.66]], "Li": [[2.55, 5.61, 6.2], [7.56, 7.81, 9.59], [10.03, 10.31, 3.3], [1.77, 1.39, 4.23], [3.07, 8.24, 7.6], [1.01, 1.94, 2.12], [10.25, 7.11, 1.44], [5.08, 6.92, 9.12], [8.66, 10.32, 6.64]], "O": [[1.49, 7.75, 8.53], [3.01, 3.42, 7.12], [9.02, 4.38, 4.34], [7.02, 8.82, 4.53], [2.58, 0.64, 2.64], [10.03, 8.99, 6.99], [5.85, 3.6, 5.25], [6.31, 6.19, 6.11], [6.12, 1.15, 3.7], [5.83, 8.76, 9.6], [6.67, 2.21, 0.28], [6.16, 4.93, 0.66], [1.9, 1.5, 0.3], [9.27, 8.51, 9.88], [2.05, 1.15, 6.11], [0.41, 9.43, 1.63], [4.91, 1.5, 6.21], [2.1, 3.59, 2.05], [4.15, 1.53, 9.82], [8.22, 9.76, 2.24], [3.52, 2.39, 4.16], [6.6, 0.71, 8.17], [6.06, 8.03, 2.03], [0.91, 6.36, 5.73], [5.48, 3.62, 8.61], [8.2, 1.77, 5.58], [0.37, 3.53, 5.84], [2.93, 4.01, 10.05], [4.94, 8.95, 6.76], [3.43, 5.93, 8.28], [7.29, 8.31, 7.19], [5.11, 10.29, 1.83], [0.29, 2.57, 8.26], [4.41, 7.04, 0.59], [6.99, 6.2, 8.72], [10.06, 5.13, 1.84], [4.06, 5.53, 2.54], [4.74, 7.26, 4.63], [9.13, 0.95, 0.06], [2.71, 8.09, 2.75], [10.25, 8.72, 4.31], [8.64, 6.84, 2.65], [8.29, 3.74, 9.42], [10.26, 2.99, 0.46], [3.36, 10.15, 8.03], [0.01, 1.69, 3.66], [6.55, 5.37, 3.16], [0.59, 5.09, 9.27], [4.56, 2.87, 1.96], [0.95, 0.01, 9.09], [2.4, 8.65, 5.75], [9.04, 5.16, 7.24], [1.74, 6.37, 0.68], [7.94, 3.44, 2.01], [4.18, 9.96, 4.41], [3.66, 4.71, 4.88], [8.71, 6.78, 5.47], [3.14, 9.34, 0.38]], "Ti": [[6.55, 9.74, 2.9], [8.67, 7.91, 4.07], [0.93, 4.48, 0.82], [5.46, 5.41, 4.68], [3.57, 0.1, 6.29]]}}, "density": {"method": "The volume that VASP's r²SCAN+rVV10 gave after the learned potential's quench.", "known_error": "It was 4% from the measured density (root mean square) in 45 oxide glasses and dense films.", "g_per_cm3": 3.0}, "thermal_conductivity": {"method": "Calculated by the harmonic theory of Allen and Feldman, in r²SCAN+rVV10 without spin, by our plane-wave PAW DFT code. That relaxed the cell's atoms again at its volume, to 0.003 eV/Å, and found its force constants by perturbation theory, at 500 eV and Γ. They were interpolated to 4×4×4 wavevectors, with the long-ranged forces of the Born charges. A mode's diffusivity sums its couplings to the others by the heat flux, and we gave that sum's delta function a Gaussian's standard deviation of 1.4 meV, which is four spacings of the lower half of the modes. The modes have Bose–Einstein statistics, and the structure is frozen at every temperature. Anharmonicity, the long free paths of sound waves, any electrons' heat and a film's interfaces are left out.", "known_error": "It usually reads low, and it failed its check on films. For about 55 bulk oxide glasses at room temperature, it gave a median 0.8 of the measured value, and 0.65 to 1.1 for eight in ten. About a quarter of those were measured as diffusivities, which we multiplied by our own heat capacities. For 19 oxide and nitride films the median was 0.8 too, but that range was 0.5 to 1.6, and it predicted the changes between one laboratory's films no better than assuming none. In–Zn and In–Ga–Zn oxides read 0.45 to 0.75, and no oxide of Hf or Zr could be checked. Other temperatures are nearly unchecked, and the cold values can be much lower still, as Si₃N₄'s was at 100 K.", "at_300_k_w_per_m_k": 1.37, "along_x_y_and_z_at_300_k_w_per_m_k": [1.38, 1.43, 1.3], "by_temperature_w_per_m_k": {"100 K": 0.529, "150 K": 0.837, "200 K": 1.07, "250 K": 1.24, "300 K": 1.37, "400 K": 1.53, "500 K": 1.62, "600 K": 1.68}}, "dielectric_response": {"method": "Perturbation theory in r²SCAN+rVV10 by our DFT code, on a shifted 2×2×2 mesh, with the ions' part from the harmonic modes at Γ. One soft mode can dominate that part in a cell.", "known_error": "These weren't themselves checked against measurements. In 356 oxide cells both constants were a median 2% above those of a method in VASP, whose static constant erred by about 25% against measured oxides. That one was 1.6 to 1.8 times too high for five of nine films with much La or Zr, and only 0.4 to 0.6 of the four highest measured constants, those of Nb₂O₅, SrTa₂O₆, LaLuO₃ and a bismuth borate.", "electronic_dielectric_constant": 3.01, "static_dielectric_constant": 9.06, "mean_born_charges_e": {"Al": 2.77, "Li": 1.07, "O": -1.9, "Ti": 4.03}}, "run_times": ["r²SCAN+rVV10 relaxation, perturbation theory with a field and Allen–Feldman sums in our DFT code (101 atoms): 356 s on 16 vCPUs (AMD EPYC)."]}